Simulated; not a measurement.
{"formula": "K2InGaO4", "space_group": "I-4", "property": "spin–orbit splittings at the band edges", "method": {"name": "r²SCAN with spin–orbit coupling", "program": "dft", "known_error": "In our tests on 11 semiconductors with no atom heavier than tellurium, r²SCAN's split-off energies were typically 5% under the measured ones (in Carrier and Wei, arXiv:cond-mat/0403409), while its gaps are usually too narrow, and its spin splittings have had only one test against measurement (Sakano et al., arXiv:1205.3005)."}, "notes": ["The bands, and so the gap, were made self-consistent with spin–orbit coupling, with no atom moved.", "The remaining notes are on the crystal's structure and ground state.", "The gap in r²SCAN is typically 20 to 30% too narrow, by our tests."], "values": {"r²SCAN_gap_without_the_coupling_eV": 2.84, "r²SCAN_gap_with_the_coupling_eV": 2.84, "valence_top_at": "Γ", "conduction_bottom_at": "Γ", "valence_spin_splitting_meV": 0, "valence_spin_splitting_coefficient_α_eV_Å": "under 0.05", "conduction_spin_splitting_meV": 0, "conduction_spin_splitting_coefficient_α_eV_Å": "under 0.05"}, "structure": {"cell": {"a": 5.836, "c": 7.728}, "sites": [["K", "2a", 0, 0, 0], ["K", "2c", 0, 0.5, 0.25], ["In", "2b", 0, 0, 0.5], ["Ga", "2d", 0, 0.5, 0.75], ["O", "8g", 0.1487, 0.2686, 0.6301]], "relaxed_in": "r²SCAN", "starting_structure": "a calculated one from the Alexandria database"}, "ground_state": {"method": "r²SCAN", "program": "dft", "energy_above_hull_meV_per_atom": 58, "magnetic_order": "none"}, "notes_on_the_results": {"notes": ["Without the coupling, neither edge is a threefold level that lies clear of the other bands, so no split-off energy is given.", "Spins at the valence edge: the band's two branches lie within 1 meV of each other. Near Γ they have no splitting that is linear in k, or one with a coefficient under 0.05 eV Å. The fit gives about 0.006, which is too small to be resolved here.", "Spins at the conduction edge: the band's two branches lie within 1 meV of each other. Near Γ they have no splitting that is linear in k, or one with a coefficient under 0.05 eV Å."]}, "run_times": {"this_property": ["r²SCAN+SOC single point with band energies (8 atoms, 4×4×4 k-mesh, with a search for the band edges over many further k-points): 6 s on 16 vCPUs (AMD EPYC)."]}}